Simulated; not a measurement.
{"formula": "Mg2ZnGa", "space_group": "Amm2", "property": "optical response and colour of a metal", "method": {"name": "r²SCAN", "program": "dft", "known_error": "In our tests on 21 metals, its reflectance near 633 nm missed the measured one by 4 percentage points in the median, but by 19 to 28 in copper, TiN and AuAl₂, and in an earlier test by 38 in VN."}, "notes": ["The spectrum is that of independent particles, without local fields or spin–orbit coupling. The free electrons' damping isn't calculated, but taken as 0.1 eV. The transitions between bands are smeared by 0.1 eV, and their lifetimes, which would smooth peaks and dips, are left out.", "A reflectance is a flat surface's at normal incidence, and the colour is that of its mirror reflection in daylight. They and ε are means over polarisations. The film is free-standing and has that mean ε, and the sunlight is AM1.5G. The sphere is far smaller than the wavelength, and a value for a range is a mean over photon energy. The dip is the lowest clear local minimum from 390 to 750 nm, and its place is only rough.", "The lowest plasmon is taken as the first energy at which ε₁ rises through zero with an ε₂ under 2, or under 5 if that zero is sharp. The strongest peak of energy loss can lie far higher. Over 8 eV ε₁ often grazes zero, so the plasmon can be many eV wide, and another zero could have counted. Its energy hasn't been tested against measurement."], "values": {"unscreened_plasma_energy_of_free_electrons_eV": 7.25, "least_unscreened_plasma_energy_over_polarisations_eV": 5.16, "polarisation_of_plasmon_and_onset": "along b", "lowest_plasmon_eV": 12.45, "interband_onset_eV": null, "reflectance_percent": {"450 nm": 79, "550 nm": 74, "633 nm": 77, "650 nm": 77}, "permittivity_at_633_nm": {"ε1": -22, "ε2": 40}, "dip_in_reflectance": {"wavelength_nm": 570, "reflectance_percent": 73}, "interband_ε2": {"0.5 eV": 32, "0.75 eV": 17, "1 eV": 15, "1.25 eV": 15, "1.5 eV": 29, "2 eV": 36, "3 eV": 12, "5 eV": 2.3}, "plasmonic_quality_−ε1/ε2_at_633_nm": 0.54, "colour_CIELAB": {"L*": 89, "a*": 1, "b*": -3, "C*": 3}, "sunlight_absorbed_by_an_opaque_piece_percent": 26, "daylight_through_a_10_nm_film_percent": 10, "width_of_hyperbolic_range_eV": 0.32, "absorption_of_a_small_sphere_in_water_um2_per_um3": {"400 to 700 nm": 7.3, "700 to 1350 nm": 2.9}, "mean_interband_ε2_from_800_to_2500_nm": 19}, "structure": {"cell": {"a": 4.256, "b": 3.373, "c": 10.263}, "sites": [["Mg", "2a", 0, 0, 0], ["Mg", "2b", 0.5, 0, 0.3185], ["Zn", "2a", 0, 0, 0.7308], ["Ga", "2b", 0.5, 0, 0.59]], "relaxed_in": "r²SCAN", "starting_structure": "a calculated one from the Alexandria database"}, "ground_state": {"method": "r²SCAN", "program": "dft", "energy_above_hull_meV_per_atom": 30, "magnetic_order": "none"}, "notes_on_the_results": {"notes": ["The free electrons' plasma energy is 7.25 eV (6.9 along a, 9.1 along b and 5.2 along c). The plasmon is given for light polarised along b, where the crystal conducts best. With the transitions between bands, the lowest plasmon lies at 12.45 eV, where that polarisation's ε₁ rises through zero and ε₂, with the free electrons' part, is 0.28.", "Up to 8 eV, the mean ε₂ of the transitions between bands has a local peak of 59 at 1.8 eV. For light polarised along b, the ε₂ of the transitions between bands is already over 1 at 0.3 eV, the lowest energy that is looked at, so no onset is given. A clear window, in which it stays under 1 just above the plasmon, is looked for only where the plasmon lies under 5 eV.", "At 633 nm, depending on the polarisation, it reflects 76% along a, 79% along b and 75% along c, a contrast of 4 points.", "Between 0.5 and 5 eV, a small sphere of it in water absorbs with its most prominent peak at 0.98 eV, where its cross-section for each volume is 3.7 μm² per μm³ and ε is 0.06 + 13i for the polarisation that absorbs most. By 5 eV that cross-section has risen further, to 89. The sphere's plasmon needs ε₁ near −3.5 and a small ε₂.", "From 1.12 eV to 1.44 eV the crystal is hyperbolic: ε₁ is negative for one polarisation and positive for another, and in both larger in size than ε₂. The loss matters least at 1.27 eV, where ε is 0.47 + 25i along a, −37 + 17i along b and 25 + 11i along c. Its lower end is set by the positive ε₁, and just beyond it ε is 11 + 11i along c. Its upper end is set by the negative ε₁, and just beyond it ε is −24 + 25i along b."]}, "run_times": {"this_property": ["r²SCAN single point with independent-particle optics (4 atoms, 756 k-points, 378-point k-mesh for the optics, 47 bands, k·p interpolation between the k-points): 48 s on 4 vCPUs (Intel Xeon)."]}}